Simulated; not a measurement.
{"material": "amorphous Ge₄₄Te₅₆", "nominal_atomic_percent": {"Ge": 44.0, "Te": 56.0}, "how_its_cells_were_made": "A learned potential (a NEP) cooled 6 melts of about 100 atoms (starting temperature 1200 K) at 0.7 to 2.1 K/ps, under 0.3 GPa, and another, PET-MAD, annealed them. VASP, in r²SCAN+rVV10 without spin, then relaxed each glass's atoms and volume at 0 K. The melts were cooled under a load, which was chosen to bring six trial glasses near their measured densities. So fast a quench leaves more disorder than a real glass has, and the composition may really crystallise or unmix.", "cells": 6, "density": {"method": "The volume that VASP's r²SCAN+rVV10 gave after the learned potential's quench.", "known_error": "It was about 4% under the measured density in 32 chalcogenide glasses and films.", "g_per_cm3": 5.46}, "thermal_conductivity": {"method": "Calculated by the harmonic theory of Allen and Feldman, in r²SCAN+rVV10 without spin, by our plane-wave PAW DFT code. That relaxed each cell's atoms again at its volume, to 0.003 eV/Å, and found its force constants by perturbation theory, at 300 eV and Γ. They were interpolated to 4×4×4 wavevectors, with the long-ranged forces of the Born charges. Those forces are left out in cells 1, 3, 4, 5 and 6, where the filled and empty levels at that k-point, which may be a defect's, lie within 0.5 eV, and the levels there are smeared by 0.05 eV. A mode's diffusivity sums its couplings to the others by the heat flux, and we gave that sum's delta function a Gaussian's standard deviation of 0.31 meV, which is four spacings of the lower half of the modes. The modes have Bose–Einstein statistics, and the structure is frozen at every temperature. Anharmonicity, the long free paths of sound waves, any electrons' heat and a film's interfaces are left out.", "known_error": "It usually reads low, and it failed its check on changes. For about 35 chalcogenide glasses and films at room temperature, it gave a median of about 0.75 of the measured value, and 0.6 to 1.15 for eight in ten. Most bulk selenides read about 0.7, as did Ge₂Sb₂Te₅, the best-measured film, while one laboratory's films and two Te-rich glasses mostly read high. It followed the changes among bulk Ge–Ga–Se glasses, but among like tellurides it did worse than assuming none. Other temperatures are unchecked, and many such glasses soften or crystallise below 600 K.", "numerical_tests": "In tests on about ten chalcogenide cells, another k-point moved the value at 300 K by up to 4%, and the recommended 500 eV by about 1% at most. Leaving out the Born charges' forces lowered it by 2 to 6%. VASP's force constants, with our own sum, gave 7% more in one cell. Twice the atoms moved GeSe₂'s by −1 ± 3%.", "cautions": ["Some of these results are doubtful; see the notes after them."], "at_300_k_w_per_m_k": 0.155, "its_standard_error_over_the_cells": 0.007, "by_cell_at_300_k_w_per_m_k": {"1": 0.147, "2": 0.149, "3": 0.151, "4": 0.155, "5": 0.14, "6": 0.19}, "thermal_diffusivity_at_300_k_mm2_per_s": 0.121, "by_temperature_w_per_m_k": {"100 K": 0.145, "150 K": 0.151, "200 K": 0.153, "250 K": 0.155, "300 K": 0.155, "400 K": 0.156, "500 K": 0.156, "600 K": 0.156}, "notes_on_the_results": {"cautions": ["In cell 2, some interpolated modes away from Γ are imaginary, and are left out."]}}, "minimum_thermal_conductivity": {"method": "Cahill and Pohl's formula, for comparison, with the speeds of sound from Voigt's averages of VASP's r²SCAN+rVV10 elastic constants. For those a learned potential proposed how the ions follow a strain.", "known_error": "It reads high. For about 35 chalcogenides, the value at 300 K was a median 1.3 times the measured one, and 1.1 to 2.1 for eight in ten. Such cells' Young's moduli average about 14% under the measured ones, so the speeds are probably a little low.", "longitudinal_and_transverse_speeds_km_per_s": [2.47, 1.38], "at_300_k_w_per_m_k": 0.29, "at_high_temperature_w_per_m_k": 0.29}, "thermodynamics": {"method": "Our harmonic sums over the same r²SCAN+rVV10 modes of our DFT code, at constant volume.", "known_error": "They weren't checked against measurements. They leave out anharmonicity, expansion, the glass transition and the configurational entropy.", "heat_capacity_j_per_g_k": {"100 K": 0.19, "150 K": 0.215, "200 K": 0.225, "250 K": 0.231, "300 K": 0.234, "400 K": 0.237, "500 K": 0.238, "600 K": 0.239}, "vibrational_entropy_at_300_k_j_per_k_and_mole_of_atoms": 46.0, "zero_point_energy_mev_per_atom": 20.7}, "vibrations": {"method": "Our sums over the same harmonic r²SCAN+rVV10 modes and Allen–Feldman diffusivities of our DFT code, with the cells pooled. A participation ratio is 1 where all atoms share a mode's energy equally.", "known_error": "They weren't checked against measurements. In four cells of various glasses, VASP's wavenumbers agreed within about 5 cm⁻¹ (root mean square). So small a cell describes the lowest band poorly, and overstates a localised mode's participation ratio.", "columns": ["per cent of the modes", "their mean diffusivity in mm²/s", "per cent of the conductivity at 300 K", "their mean participation ratio at Γ", "per cent of the infrared intensity at Γ, by the Born charges of cell 2"], "by_wavenumber_per_cm": {"0 to 20": [2.3, 0.555, 10.8, 0.34, 0.4], "20 to 40": [10.1, 0.293, 25.0, 0.45, 4.4], "40 to 60": [14.9, 0.208, 26.3, 0.48, 5.7], "60 to 80": [15.3, 0.149, 19.1, 0.47, 7.5], "80 to 100": [9.8, 0.093, 7.6, 0.37, 5.7], "100 to 120": [5.8, 0.046, 2.2, 0.21, 8.2], "120 to 140": [7.2, 0.043, 2.5, 0.21, 11.0], "140 to 160": [8.0, 0.04, 2.6, 0.2, 14.3], "160 to 180": [8.1, 0.029, 1.9, 0.16, 11.4], "180 to 200": [5.6, 0.018, 0.8, 0.11, 10.1], "200 to 220": [6.0, 0.014, 0.7, 0.09, 11.1], "220 to 240": [4.7, 0.011, 0.4, 0.06, 8.4], "240 to 260": [1.5, 0.003, 0.0, 0.04, 1.5], "260 to 280": [0.7, 0.001, 0.0, 0.03, 0.2], "280 to 300": [0.1, 0.0, 0.0, 0.02, 0.0]}}, "notes_on_the_results": {"remarks": ["4 of the 6 melts showed Bragg peaks at first, and ended amorphous only when cooled again, faster."]}, "run_times": ["r²SCAN+rVV10 relaxation, perturbation theory and Allen–Feldman sums in our DFT code, 5 runs (100 atoms): 963 to 1,117 s each on 16 vCPUs (AMD EPYC).", "r²SCAN+rVV10 relaxation, perturbation theory with a field and Allen–Feldman sums in our DFT code (100 atoms): 1,362 s on 16 vCPUs (AMD EPYC)."]}